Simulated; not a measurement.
{"formula": "Sn4Te3S", "space_group": "R-3m", "property": "Mössbauer parameters", "of": {"nucleus": "119Sn"}, "method": {"name": "r²SCAN+rVV10", "program": "dft", "known_error": "In our tests its isomer shifts missed 27 measured ones by 0.12 mm/s on average, and its splittings were typically a quarter off, and too large for tin(II)."}, "notes": ["The parameters are for atoms at rest. Velocities are for the γ ray of 23.87 keV. The splitting has the sign of eQVzz, for the excited level's tabulated quadrupole moment Q of −132 mb (Stone, IAEA, INDC(NDS)-0833, 2021). A site's number counts its element's sites in the structure's order.", "The isomer shift is against CaSnO₃ or SnO₂, from the density at the nucleus by a straight line that is fitted to the measured shifts of 27 sites. How well it ranks similar crystals hasn't been tested.", "Spin–orbit coupling is left out, which can move the gradients at and beside Sn and Te. In our tests it moved some heavy elements' by next to nothing, and Bi's in Bi₂Se₃ by over half.", "The remaining notes are on the crystal's structure and ground state.", "The ground state's two gaps alone don't show whether spin–orbit coupling has inverted the bands."], "caution": "The crystal's structure or ground state is in some doubt; see the notes after the results.", "values": {"sites": {"Sn1": {"isomer_shift_mm_per_s": 3.61, "quadrupole_splitting_mm_per_s": 0.03, "Vzz_1e21_V_per_m2": -0.41, "asymmetry": 0, "Vzz_axis": "along c"}, "Sn2": {"isomer_shift_mm_per_s": 3.5, "quadrupole_splitting_mm_per_s": 0}}, "mean_isomer_shift_mm_per_s": 3.56}, "structure": {"cell": {"a": 4.385, "c": 42.671}, "sites": [["Sn", "6c", 0, 0, 0.1317], ["Sn", "6c", 0, 0, 0.3772], ["Te", "3a", 0, 0, 0], ["Te", "6c", 0, 0, 0.2455], ["S", "3b", 0, 0, 0.5]], "relaxed_in": "r²SCAN+rVV10", "starting_structure": "a calculated one from the Alexandria database"}, "ground_state": {"method": "r²SCAN+rVV10", "program": "dft", "energy_above_hull_meV_per_atom": 38, "magnetic_order": "none"}, "notes_on_the_results": {"notes": ["By Löwdin's projections, Sn1's valence shell holds 1.88 s and 1.81 p electrons, of which the p orbital along the axis of Vzz holds 0.61 electrons, and the two across it 0.60 each on average; Sn2's valence shell holds 1.88 s and 1.97 p electrons. These counts move charge from anions to cations, so they compare only between sites with like neighbours, and to about 0.03 electron. In our tests an imbalance of under 0.2 electron followed the gradient poorly. In a few test crystals an s electron was worth about +3.6 mm/s of shift, and a p electron −0.4.", "The remaining notes are on the crystal's structure and ground state.", "The ground state's bands, in r²SCAN+rVV10, touch or overlap only slightly, and that functional can close a real gap."]}, "run_times": {"this_property": ["r²SCAN+rVV10 single point with electric field gradients, 2 runs (8 atoms): 13 s (968 k-points) and 23 s (2,000 k-points) on 16 vCPUs (Intel Xeon).", "r²SCAN+rVV10 single point (8 atoms, 432 k-points): 15 s on 4 vCPUs (AMD EPYC).", "Together these used 11 vCPU-minutes."]}}